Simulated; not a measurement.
{"formula": "CaPdP2O7", "space_group": "Imma", "property": "point defect", "of": {"defect": "interstitial O"}, "method": {"name": "r²SCAN supercell at one k-point, searched from several starting structures in PBEsol, corrected for its size, and set against HSE06's band edges", "program": "VASP 6.6.1, with our DFT code for the band edges and the permittivity, and pydefect 0.10.1 for the correction"}, "notes": ["Charges from 0 to −2 were calculated, in a supercell of 110 atoms whose images lie 11.5 Å apart. There, at one mean-value k-point, away from Γ, VASP relaxed twelve defect structures with PBEsol, and then, with r²SCAN, the best at each charge that the defect held. A relaxation stops, often at its first step in the second functional, once it is predicted to gain under 4 meV more in the first or 8 meV in the second, and that gain is counted. One that runs out of steps may have up to 50 meV left. The size correction (after Kumagai and Oba) uses a static permittivity of 6.6 to 15.7 by axis.", "O₂ is taken as no richer than at 1000 K and 1 bar, and all else is at 0 K.", "Each charge's spin was chosen at a k-point that splits degenerate levels, and in PBEsol unless another came close there, so a higher one may be the true one. Only its likeliest places were calculated, so a lower one may have been missed. Only the nearest neighbours are listed, so longer bonds may be left out."], "caution": "Some of these results are doubtful; see the notes after them.", "structure": {"cell": {"a": 5.873, "b": 12.963, "c": 7.26}, "sites": [["Ca", "4a", 0, 0, 0], ["Pd", "4c", 0.25, 0.25, 0.25], ["P", "8h", 0, 0.1398, 0.5616], ["O", "4e", 0, 0.25, 0.6632], ["O", "8h", 0, 0.0574, 0.7031], ["O", "16j", 0.2192, 0.1374, 0.4434]], "relaxed_in": "r²SCAN", "starting_structure": "a calculated one from the Materials Cloud three-dimensional crystals database, as copied in the data set Massive Atomic Diversity"}, "values": {"host_band_gap_eV": 2.37, "stable_charges": [0, -1], "further_charges_may_be_stable": true, "transition_levels": [{"charges": "0/-1", "above_valence_band_eV": null, "below_conduction_band_eV": null}], "formation_energy_with_fermi_level_at_valence_band_top_eV": {"0": null, "-1": 4.11, "-2": 6.66}, "formation_energy_with_fermi_level_in_mid_gap_eV": 2.93, "growth_for_these_energies": {"favours_the_defect": "most", "chemical_potentials_from_elements_at_0_K_eV": {"O": -1.1}, "in_equilibrium_with": ["O₂ gas at 1000 K and 1 bar"]}, "opposite_growth": {"chemical_potentials_from_elements_at_0_K_eV": {"O": -1.32}, "in_equilibrium_with": ["elemental Pd", "solid CaP₂O₆"], "adds_to_formation_energy_eV": 0.22}, "unpaired_electrons": {"0": 2, "-1": 3}}, "ground_state": {"method": "r²SCAN", "program": "our DFT code", "energy_above_hull_meV_per_atom": 0, "magnetic_order": "none"}, "notes_on_the_results": {"notes": ["Aligned by the mean electrostatic potential, HSE06's valence-band top lies 0.99 eV below r²SCAN's, and its conduction-band bottom 0.66 eV above r²SCAN's, whose gap is 0.72 eV with the supercell's settings. Unless it is said below, a deep level stays put while those edges move, so its depth changes by that edge's shift.", "It isn't clear whether one of its orbitals shifts with a band edge from r²SCAN to HSE06, which leaves its acceptor level (between 0.07 and 1.06 eV above the valence-band top) unsettled.", "At a charge of −1, with three unpaired electrons and 68% of the atoms' spin on two Pd, it has 2 Pd at 1.92 Å and 1 Ca at 2.50 Å. At a charge of 0, with two unpaired electrons and 66% of the atoms' spin on two Pd, it has 2 Pd at 1.89 Å.", "At a charge of −2 it or the atoms near it can rearrange, but the best such structure that was found misses being stable by 0.17 eV where it comes nearest: it has 2 Pd at 1.87 to 1.93 Å and 1 Ca at 2.38 Å, and 2 O atoms have moved 0.8 to 0.9 Å away from it.", "From its element at 0 K, whatever else that would form, it costs 1.10 eV less.", "At a charge of 0 the defect can capture an electron from the conduction-band bottom, which frees 1.31 eV. Its luminescence isn't settled, since its level (0/−1) turns on whether one of its orbitals moves with a band edge, which is in doubt, so these numbers are only for information. The atoms then move, by 2.3 amu^½ Å in mass-weighted distance, and give 0.46 eV to phonons, so the emission peaks at 0.85 eV. Of that relaxation, 0.27 eV is the correction for the cell's size, mostly for the ions' polarisation beyond it. The motion and its forces are only those within the cell. By the forces that set off that motion, the phonons' mean energy is 60 meV, and so the Huang–Rhys factor is 7.7. That makes the band 0.39 eV wide at half its height in the cold, and 0.43 eV at 300 K. The two states' parabolas cross 0.40 eV up, which is the classical barrier to capture without light. Any error in HSE06's gap passes into these energies.", "This method has missed carriers that trap themselves on low-spin Co in its oxides, so it may miss one on Pd here, and a level near a band edge may in truth be deeper. No run was made at a positive charge, since the search stops where PBEsol shows no level of the defect's own for more holes, so such a state isn't ruled out. Not every starting structure settled in the search for a distortion that traps a hole at a charge of −2, so a lower state at a charge of −1 may have been missed.", "These numbers aren't settled, and are only for information. With the Fermi level at the valence-band top, the formation energy came out at 3.05 eV at a charge of 0. Counted from the valence-band top, the runs put the level (0/−1) at 1.06 eV.", "The remaining notes are on the crystal's structure and ground state.", "In our tests on compounds of Rh, Ir, Pd, Pt or Au with oxygen or a halogen, so narrow a gap in r²SCAN was typically 45 to 65% narrower than HSE06's, which may itself be too wide."], "on_the_method": {"known_error": "This sort of defect wasn't checked systematically, but donors' levels deeper than 0.1 eV were 0.4 eV from measured ones on average, and anion vacancies' 0.6 eV; formation energies were 0.5 eV off for Schottky and Frenkel pairs, nearly all in halides, and a like calculation of neutral oxygen vacancies was 0.8 eV off."}}, "run_times": {"this_property": ["Our DFT code, r²SCAN single point (22 atoms, 32 k-points): 9 s on 4 vCPUs (AMD EPYC).", "Our DFT code, HSE06 single point with band energies (22 atoms, 75 k-points, bands at 2 k-points): 2.6 min on 16 vCPUs (AMD EPYC).", "Our DFT code, r²SCAN single point with band energies (22 atoms, 75 k-points, bands at 4 k-points): 14 s on 4 vCPUs (AMD EPYC).", "Our DFT code, r²SCAN DFPT Γ-point phonons, permittivity and Born charges with their ground state (22 atoms, 135 k-points, further k-points of its own for the field's response): 3.1 min on 16 vCPUs (AMD EPYC).", "pydefect, finite-size charge corrections, 11 runs: 2 to 3 s each on 4 vCPUs, summing to 25 s.", "Its runs, timed or not, include those on the perfect crystal, and any on an element, but not those behind its hull of competing phases."]}}